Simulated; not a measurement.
{"formula": "CsPbNiF6", "space_group": "P312", "property": "relaxed structure and formation energy", "method": {"name": "r²SCAN+U (U = 2.4 eV on Ni)", "program": "dft", "known_error": "On oxides and halides with a U in our tests, it missed measured formation enthalpies by 0.03 eV per atom and volumes by 1% on average. Its competing phases and elements may have used any of our builds. Put on one zero, their energies agreed within 0.13 meV per atom in nine of ten, but about one magnetic run in fifty ended in another state."}, "notes": ["A learned potential took the relaxation's first steps, and DFT finished it. No distortion of lower symmetry was looked for, except any that an order of spins or orbitals brings, so the crystal may be unstable against one.", "The values with spin–orbit coupling rest on a further run, with no atom moved and the spins started along c. All the others leave it out. In our tests on four compounds of Pb, formation energies lay 0.12 eV per atom below measured enthalpies on average without the coupling, and 0.03 below with it.", "The hull is built from a list of measured and predicted phases of these elements, in the same method. Most of those were relaxed by a learned potential and then loosely by DFT, which in a few left the potential's cell as it was.", "The energies of the metals with a U, and of O₂, F₂ and Cl₂, each have a shift that is fitted to measured formation enthalpies.", "In our tests on fluorides of Cr and Co, the method favoured the metal's higher valence by about 0.2 eV per metal atom, which bears on the energy above the hull.", "The formation energy is relative to bcc Cs, fcc Pb, Ni's fitted energy and F₂'s fitted energy.", "Our list of phases has no other structure of this formula, so none was compared.", "Its gap is called direct or indirect in the zone of the magnetic cell, which is twice as large as the crystal's primitive cell and folds its bands.", "In our tests on five chlorides and bromides, the gap in r²SCAN with a U was up to 1.5 eV too narrow. We have tested no fluoride, whose gap may be several eV too narrow.", "r²SCAN+U can choose the wrong magnetic order, or give one to a crystal that really has none."], "caution": "Some of these results are doubtful; see the notes after them.", "structure": {"cell": {"a": 5.733, "c": 6.455}, "sites": [["Cs", "1a", 0, 0, 0], ["Pb", "1d", "1/3", "2/3", 0.5], ["Ni", "1f", "2/3", "1/3", 0.5], ["F", "6l", 0.395, 0.0326, 0.3213]], "relaxed_in": "r²SCAN+U (U = 2.4 eV on Ni)", "before_relaxation": {"source": "a calculated one from the Alexandria database", "space_group": "P312", "cell": {"a": 5.818, "c": 6.423}, "sites": [["Cs", "1a", 0, 0, 0], ["Pb", "1d", "1/3", "2/3", 0.5], ["Ni", "1f", "2/3", "1/3", 0.5], ["F", "6l", 0.397, 0.0312, 0.3174]]}}, "values": {"formation_energy_eV_per_atom": -2.408, "energy_above_hull_meV_per_atom": 128, "band_gap_eV": 0.35, "gap_is_direct": false, "least_direct_gap_eV": 0.7, "density_g_per_cm3": 4.63, "volume_Å3_per_atom": 20.42, "magnetic_order": "antiferromagnetic", "kind_of_order_is_decided_in_this_method": false, "net_moment_μB_per_formula_unit": 0.0, "formation_energy_with_spin_orbit_eV_per_atom": -2.371, "band_gap_with_spin_orbit_eV": 0.35, "dimensions_of_bonding": 3, "is_polar": false, "nearest_neighbours_Å": {"Ni–F": 2.01, "Pb–F": 2.26, "Cs–F": 3.01}, "neighbours": {"Cs": "6 F at 3.01 Å [CsF₆ octahedron, angles 78 to 106°]", "Pb": "6 F at 2.26 Å [PbF₆ octahedron, angles 73 to 96°]", "Ni": "6 F at 2.01 Å [NiF₆ octahedron, angles 84 to 96°]", "F": "1 Ni at 2.01 Å, 1 Pb at 2.26 Å (Ni–F–Pb 101°) and 1 Cs at 3.01 Å"}, "shortest_distances_of_other_pairs_Å": {"Pb–Ni": 3.31}, "lowest_mixture_of_other_formulas": [{"formula": "Cs2PbF6", "space_group": "P-3m1", "share_of_atoms": 0.5, "formation_energy_eV_per_atom": -2.67, "structure_is_by_analogy": true}, {"formula": "NiF2", "space_group": "P4_2/mnm", "share_of_atoms": 0.25, "formation_energy_eV_per_atom": -2.309, "structure_is_from": "the Materials Project"}, {"formula": "Pb2NiF6", "space_group": "P4_2/ncm", "share_of_atoms": 0.25, "formation_energy_eV_per_atom": -2.495, "structure_is_by_analogy": true}], "energy_above_that_mixture_meV_per_atom": 128}, "notes_on_the_results": {"notes": ["Through its 6 F, Pb shares edges with 3 Ni. Through its 6 F, Ni shares edges with 3 Pb. That count leaves out Cs.", "The magnetic order is undecided, since the lowest states are too close to rank with confidence.", "The gap depends on the order: in r²SCAN+U and on the same k-points, another state, with a net moment of 3.0 μB per formula unit, has a gap that is 0.11 eV narrower.", "Occupations of the d shells' natural orbitals, out of 1 for each spin, with U = 2.4 eV on Ni: Ni, majority 1.00 × 5 and minority 0.99 × 2, 0.98, 0.11 × 2.", "The electrons with a U may settle in several states, and this is the lowest that a search found in this cell.", "Spin–orbit coupling changes the gap by at most a third, and on average narrows the direct gaps by under a third of the least one, so the bands are taken not to be inverted by it."]}, "run_times": {"relaxation_and_ground_state": ["The learned potential PET-OMat, first guess at the structure, which DFT may not use (9 atoms): 12 s on 4 vCPUs (AMD EPYC).", "r²SCAN+U single point, 12 runs: from 11 s (9 atoms, 81 k-points, light settings) to 57 s (9 atoms, 288 k-points, spin-polarised) on 4 vCPUs (Intel Xeon), summing to 4.3 min.", "r²SCAN+U single point, 5 runs (spin-polarised): from 10 s (18 atoms, 48 k-points, light settings) to 37 s (36 atoms, 36 k-points, light settings) on 16 vCPUs (Intel Xeon), summing to 88 s.", "r²SCAN+U search for the lowest filling of the orbitals, 2 runs (spin-polarised, light settings): 12 s (9 atoms, 3×3×3 k-mesh) and 18 s (18 atoms, 12 k-points) on 4 vCPUs (Intel Xeon).", "r²SCAN+U relaxation (9 atoms, 5×5×5 k-mesh, spin-polarised, 6 steps): 16 s on 16 vCPUs (Intel Xeon).", "r²SCAN+U single point with band energies, 3 runs (18 atoms, spin-polarised): from 15 s (48 k-points, bands at 10 k-points) to 34 s (147 k-points, bands at 52 k-points) on 16 vCPUs (Intel Xeon), summing to 72 s.", "r²SCAN+U+SOC single point with band energies, 2 runs (18 atoms, 48 k-points): 27 s (with a search for the band edges over many further k-points) and 43 s (bands at 10 k-points) on 16 vCPUs (Intel Xeon).", "Together these used 86 vCPU-minutes."]}}